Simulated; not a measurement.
{"formula": "GeAs2", "space_group": "Pbam", "property": "large polarons", "method": {"name": "r²SCAN+rVV10, by Fröhlich's model and Feynman's solution of it, from the band masses, the Born charges and the vibrations at Γ, with the response to a field in r²SCAN", "program": "dft", "known_error": "In our tests on six simple semiconductors and halides, the electrons' coupling lay within 20% of the value that follows from measurements in five (listed by Devreese, arXiv:cond-mat/0004497) and was half of it in CuCl (whose measured phonon we took from memory), and holes, edges of d or f bands and compounds of Pb, Bi or Po weren't tested."}, "notes": ["Spin–orbit coupling is left out. Where an edge is made of the levels of As, other than s levels, it can change that carrier's mass severalfold, and the other values change with the mass.", "Masses are in electron masses, at the polar phonons' energy from each band edge, and α is the Fröhlich coupling. The model leaves out short-range forces, which can trap a carrier whatever its α.", "Here k is in the reciprocal vectors of the cell that is given."], "caution": "Some of these results are doubtful; see the notes after them.", "structure": {"cell": {"a": 10.318, "b": 14.992, "c": 3.724}, "sites": [["Ge", "4g", 0.0835, 0.141, 0], ["Ge", "4h", 0.1993, 0.7672, 0.5], ["As", "4g", 0.1528, 0.2957, 0], ["As", "4g", 0.226, 0.5423, 0], ["As", "4h", 0.0576, 0.8985, 0.5], ["As", "4h", 0.1029, 0.6132, 0.5]], "relaxed_in": "r²SCAN+rVV10", "starting_structure": "a calculated one from the Materials Project"}, "values": {"electron_frohlich_coupling": 0.049, "electron_polaron_binding_meV": 1.2, "electron_polaron_mass_m_e": 0.18, "hole_frohlich_coupling": 0.074, "hole_polaron_binding_meV": 1.9, "hole_polaron_mass_m_e": 0.46, "mean_longitudinal_polar_phonon_meV": 25}, "ground_state": {"method": "r²SCAN+rVV10", "program": "dft", "energy_above_hull_meV_per_atom": 0, "magnetic_order": "none"}, "notes_on_the_results": {"notes": ["ε∞ is 12.43 and ε₀ is 13.1, and 1/ε∞ − 1/ε₀, as a mean over directions, is 0.00433. The longitudinal polar modes that screen most lie between 10 and 36 meV. One mean stands for them only roughly.", "Electrons, at a point near k = (0.48, 0, 0): the conductivity mass is 0.18, and α uses ⟨√m⟩² = 0.21, over 2 bands. Summed over the polar modes, α is 0.05, and with a mean phonon of 25 meV the length √(ħ/2mω) is 27.0 Å. The polaron is bound by 1.2 meV, and its mass is 0.18. With the band's anisotropy, the coupling adds to the polaron's mass, to first order, as α = 0.06 would in a round band. By direction and band, the masses run from about 0.10 to 0.51 or more, so one mass stands for them only roughly. Another valley at a point near k = (0.45, 0, 0.5), 0.10 eV further from the gap, is left out.", "Holes, at Γ: the conductivity mass is 0.45, and α uses ⟨√m⟩² = 0.55. Summed over the polar modes, α is 0.07, and with a mean phonon of 25 meV the length √(ħ/2mω) is 16.5 Å. The polaron is bound by 1.9 meV, and its mass is 0.46. With the band's anisotropy, the coupling adds to the polaron's mass, to first order, as α = 0.10 would in a round band. By direction and band, the masses run from about 0.18 to 1.4 or more, so one mass stands for them only roughly. Another valley at a point near k = (0.48, 0.03, 0.01), 0.08 eV further from the gap, is left out.", "Each band within 0.12 eV of an edge is calculated out to 0.4 Å⁻¹ from it, and interpolated smoothly between the calculated directions. The conductivity mass is from the carriers' mean squared speed in those bands, by Boltzmann's weights. Their kT is set to two fifths of the phonons' energy, so that a parabolic band's current would be carried at that energy.", "For the coupling and the range of masses, a band is taken as a parabola in each direction, which understates α and the polaron's mass where it flattens further out. Where it doesn't reach the phonons' energy, the parabola is fitted where it comes nearest to that, and is rough. In the coupling, a split-off band counts by its Boltzmann factor at 300 K, or is left out if it's over 0.04 eV away and flat in some direction. A polaron's mass is the conductivity mass times the factor that Feynman's whole solution gives for the ellipsoid that best fits its band.", "With so narrow a calculated gap, ε∞ and a light band's mass can be far off, and the polarons' values with them.", "The remaining notes are on the crystal's structure and ground state.", "At its size, the gap in r²SCAN+rVV10 is typically 20 to 40% too narrow, by our tests, and can be under half the real one."]}, "run_times": {"this_property": ["r²SCAN+rVV10 finite-difference Γ-point phonons with their ground state (24 atoms, 60 k-points): 6.4 min on 16 vCPUs (AMD EPYC).", "r²SCAN DFPT permittivity and Born charges with their ground state (24 atoms, 60 k-points, 280-point k-mesh for the density and further k-points of its own for the field's response): 6.2 min on 16 vCPUs (AMD EPYC).", "r²SCAN+rVV10 single point with band energies, 8 runs (24 atoms, 20 k-points): from 9 s (bands at 11 k-points) to 49 s (bands at 99 k-points) on 16 vCPUs (AMD EPYC), summing to 2.3 min.", "r²SCAN+rVV10 single point with band energies (24 atoms, 20 k-points, bands at 1 k-point): 17 s on 4 vCPUs (AMD EPYC).", "Together these used 4.0 vCPU-hours."]}}